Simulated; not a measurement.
{"defect": "a dangling bond on Si, backed by three O", "passivant": "NH₂", "place": "5.9 Å into the amorphous SiO₂ from interface 1, Si(001) under nitrided SiO₂", "stack": "nitrided SiO₂ on Si(001)", "series": ["one dangling bond's passivants (at H148, a dangling bond on Si, backed by three O) in a stack of nitrided SiO₂ on Si(001), by the passivant", "NH₂ on the dangling bonds in a stack of nitrided SiO₂ on Si(001)"], "model": "The clean cell has 262 atoms and is 12.2 × 12.2 Å in the plane. It repeats 18 Å of Si and 12 Å of amorphous SiO₂, with no vacuum. In the plane the Si has r²SCAN's lattice constant (a = 5.444 Å). The film is one small, fully bonded network of about 2.3 g/cm³, which stands in for the glass. It has six N atoms near interface 1 and three near interface 2, but its band edges and permittivity are taken as the pure oxide's. The channel's atoms with one, two and three bonds to O or N number 4, 4 and 2 at interface 1, and 4, 6 and 1 at interface 2. The cell is one of 48 networks that were annealed by switching bonds under a model of springs, with five H atoms on chosen sorts of site. The learned potential PET-MAD relaxed the lowest, and r²SCAN chose among eight for a low energy, a clean gap, a small field in the channel and a usual density. The cell was aged until 47 anneals and pushes with PET-MAD proposed nothing that r²SCAN put 0.01 eV lower. r²SCAN then relaxed its atoms and its period. A real interface has many local structures, and this is only one.", "method": "Plane-wave PAW DFT in our DFT code, with waves that fade out about a cutoff of 510 eV and end at 561, the one k-point (¼, ¼, ¼) and 0.01 eV of Gaussian smearing. The meta-GGA r²SCAN and the screened hybrid HSE06 each relaxed all the atoms, at a fixed lattice. The learned potential PET-MAD, which knows no charge, relaxed 11 starts of the bare defect and 62 with the passivant, and proposed their forms. Rough neutral single points, and then the relaxed states' orbitals, suggested which charges could be stable with the Fermi level between about -1.6 and 2.7 eV on HSE06's scale below. No charge past ±4 was tried, nor past ±2 in a cell that differs from the clean one only by an O atom or an added H. r²SCAN relaxed the likeliest forms, and any that were built by rule, with the charge +1, 0 or −1 when bare and 0 with the passivant. In each charge that the passivated one held, it also relaxed any new form among the lowest two that another learned potential found from those forms and 32 or more distortions. For the passivated defect that search had two rounds, whose starts and forms are counted together, repeats included. The second had more and other distortions, and handed up to twice as many forms to r²SCAN. HSE06 relaxed the lowest of them, and further starts. Each charge's lowest state was then solved again with a free spin and a search for lower electronic states. A charge counts only if it stays at the defect, and its periodic images are removed by this study's own solution of Komsa and Pasquarello's model for layered dielectrics. The single points are only of the charges that HSE06 holds. So small a cell can't show a shallow level. A layer's band edges are calculated apart, in the same functional on a k-mesh, and lined up by the potential at its inner atoms. They are the bulk material's, and lack a thin layer's confinement, though a monolayer's are those of the lone sheet. A crystal's have r²SCAN's shift from spin–orbit coupling, which nothing else has, and a glass's lie in the tails of its bands. No energy has vibrations or temperature.", "known_errors": "Against 10 measured activation energies of H₂'s reaction with dangling bonds and of the H's loss, with zero-point terms, HSE06 was 0.35 eV off on average (16% of their size). That missed our marks, but beat predicting no change between like cases. The others' mean misses were: HISS 0.36 eV (17%), r²SCAN 0.39 eV (18%). At the Si and Ge of a channel, its barriers counted from H₂ in the gas were on average 0.33 eV too low (21%), and its energies to free an H atom 0.48 eV too high (18%). Some of the measured barriers count from H₂ dissolved in the oxide, which could move that first error by 0.1 eV (6%) either way. Those are all in Si, SiGe, SiC or SiO₂, and no other material's, passivant's or step's energy was checked. r²SCAN's anharmonic X–H stretches were on average 2.6% from 12 measured ones, some of them on free surfaces. That failed our check, as it did no better between like cases than predicting no change. Against 10 measured levels of dangling bonds at Si and SiC under SiO₂, HSE06 was 0.58 eV off on average (28% of the gap). That failed our check, as it did no better between like cases than predicting no change. On Si its +1/0 levels were on average 0.31 eV too low (28%), and its 0/−1 levels 0.13 eV too high (12%). On SiC those of a C adatom over a second-layer C, which may not be the measured centre, were 2.01 eV too high (62%). Against 46 measured levels of main-group defects in bulk crystals, placed in the middle of such stacks' channels, HSE06 gave a value for 43, and was 0.13 eV off on average (7% of the gap). That missed our marks, but beat predicting no change between like cases. Against 24 measured levels of transition metals placed likewise, HSE06 was 0.18 eV off on average (13% of the gap). That passed our check. Against 9 measured levels in insulators, which are less surely assigned, HSE06 gave a value for 7, and was 0.54 eV off on average (8% of the insulator's calculated gap), mostly too low. That missed our marks, but beat predicting no change between like cases. Against 36 measured valence offsets at insulators, HSE06 was 0.73 eV off on average (36% of their size), mostly too low. That missed our marks, but beat predicting no change between like cases. HSE06's isotropic hyperfine couplings were a median of 22% from 9 measured ones. That missed our marks, but beat predicting no change between like cases. A 4×4 k-mesh moved r²SCAN's formation energies of seven defects by up to 0.03 eV (about 1%) in a stack on Si that is 12 Å wide, and a Si vacancy's by 0.18 eV (about 5%) in one of 11 Å. The search for forms had one round unless the method says two, and it can miss a lower one, above all in a glass. After one round, a harder search put some charge over 0.1 eV lower in r²SCAN in 18 of 70 random defects, by 0.55 eV on average (19% of those formation energies) and up to 1.3. After two, a third round did so in 8 of 50 others, by 0.47 eV on average (23% of those formation energies) and up to 1.0. A state with fewer than two unpaired electrons had our DFT code's light search for lower electronic states, and its standard one lowered none of 180 such states. In 139 defects, VASP's r²SCAN levels on the same structures differed by 0.02 eV on average (0.8% of the first layer's HSE06 gap). In 73 cases drawn at random, a wider search from another seed found a passivated form over 0.1 eV lower in r²SCAN for 21, by up to 3.44 eV (74% of its binding energy). In 69 cases, VASP's r²SCAN binding energy on the same structures differed by 0.03 eV on average (0.5%).", "notes": ["The stack was built round an H atom at this site, so a larger passivant may have less room than one that was there as the insulator grew.", "In each charge the search preferred forms in which the passivant stays as a cap on that atom. One with other bonds can be lower.", "Bare: The defect may have further levels in its own layer's wider gap, since a charge whose orbital lies in the bands of Si can't be kept on it here.", "Bare: At a level outside the gap of Si, one of the two charges would in time give its carrier to those bands. It stays at the defect here, since this thin cell's gap is wider or its own atoms hold it.", "With the passivant: No other charge was run, as no form had an orbital at the defect that could take one in that range. This cell can't show a shallow level.", "With the passivant: The defect may have further levels in its own layer's wider gap, since a charge whose orbital lies in the bands of Si can't be kept on it here."], "conventions": "Edges, levels and orbitals count from each functional's own valence edge of Si, where that layer comes nearest to the bare defect. A built-in field makes that edge vary with depth, which moves any energy that changes the charge. A binding energy is what it takes to remove the passivant, and a reaction energy is negative where passivation gives energy off. An energy at an edge or at mid-gap has the Fermi level there in Si, and each defect in its lowest held charge. Atoms keep their numbers in the clean stack, added ones follow those, and z runs across the layers. Each near atom is at its periodic image nearest the defect, so a bond may cross the cell's edge. An IAO charge is an atom's charge in our DFT code's intrinsic atomic orbitals.", "band_edges_eV": {"HSE06": {"Si": {"valence": 0.0, "conduction": 1.13}, "amorphous SiO₂": {"valence": -3.78, "conduction": 3.69}}, "HISS": {"Si": {"valence": 0.0, "conduction": 1.41}, "amorphous SiO₂": {"valence": -4.28, "conduction": 4.26}}, "TASK": {"Si": {"valence": 0.0, "conduction": 1.0}, "amorphous SiO₂": {"valence": -3.59, "conduction": 4.91}}, "r²SCAN": {"Si": {"valence": 0.0, "conduction": 0.76}, "amorphous SiO₂": {"valence": -3.2, "conduction": 3.16}}, "G₀W₀ from HSE06, in the bulk crystal, on HSE06's scale, with no like correction to the defect's levels": {"known_error": "G₀W₀'s edges aren't shown to be better than the hybrids'. It has no vertex terms or vibrations, its gap of Si is 1.41 eV, or 26% over the 1.12 measured at room temperature, and a start from r²SCAN made seven crystals' gaps 6 to 15% narrower.", "Si": {"valence": -0.55, "conduction": 0.86}}}, "binding_energy_eV": {"against a free NH₂ radical": {"with both in charge 0": {"HSE06": 4.12, "HISS": 4.29, "r²SCAN": 4.18}, "at the valence edge": {"HSE06": 3.94, "HISS": 3.9, "r²SCAN": 4.18}, "at mid-gap": {"HSE06": 4.12, "HISS": 4.29, "r²SCAN": 4.18}, "at the conduction edge": {"HSE06": 4.12, "HISS": 4.29, "r²SCAN": 4.18}}}, "reaction_energy_at_mid-gap_eV": {"exchanging atoms with N₂ molecules and H₂ molecules": {"HSE06": -2.64, "HISS": -2.93, "r²SCAN": -2.7}, "from NH₃, giving off 1/2 H₂": {"HSE06": -1.53, "HISS": -1.71, "r²SCAN": -1.71}}, "effect on the gap of Si": {"bare, it has a deep level in the gap; with the passivant, it is neutral across the gap": ["HSE06", "HISS"], "bare, it is neutral across the gap; with the passivant, it is neutral across the gap": ["r²SCAN"]}, "lowest_held_charges_as_the_Fermi_level_rises_through_that_gap": {"bare": {"HSE06": ["+1", "0"], "HISS": ["+1", "0"], "TASK": ["0"], "r²SCAN": ["0"]}, "passivated": {"HSE06": ["0"], "HISS": ["0"], "r²SCAN": ["0"]}}, "charge_transition_levels_eV": {"bare": {"+1/0": {"HSE06": 0.18, "HISS": 0.38, "TASK": -0.12, "r²SCAN": -0.2}, "0/−1": {"HSE06": 1.85, "HISS": 2.24, "TASK": 1.85, "r²SCAN": 1.53}}, "passivated": "No deep level was found."}, "agreement_of_the_functionals": {"spread_of_the_binding_energy_at_mid-gap": "0.17 eV, or 4% of HSE06's binding energy", "all_give_the_reaction_with_the_elements_one_sign": true, "all_give_one_effect_on_the_gap": false}, "bare_at_mid-gap_in_HSE06": [{"charge": "0", "net_spin_moment_mu_B": 1, "atoms": [{"atom": "Si147", "bonds_angstrom": {"O196": 1.635, "O199": 1.637, "O206": 1.639}, "bond_angles_degrees": [102.9, 113.1, 113.6], "iao_charge": 1.37, "iao_charge_in_the_clean_stack": 1.58}], "largest_move_of_a_host_atom_angstrom": {"within 5 Å": 0.06, "beyond": 0.05}, "hirshfeld_spins": {"Si147": 0.62}, "hyperfine_couplings_MHz": [{"atom": "Si147", "isotope": "Si-29", "isotropic": -1101.6, "principal_values": [-1214.5, -1045.4, -1044.9]}, {"atom": "O206", "isotope": "O-17", "isotropic": -75.4, "principal_values": [-101.0, -63.3, -61.8]}, {"atom": "O196", "isotope": "O-17", "isotropic": -61.9, "principal_values": [-85.7, -50.5, -49.5]}, {"atom": "O199", "isotope": "O-17", "isotropic": -51.9, "principal_values": [-76.5, -40.1, -39.1]}], "localised_orbitals": [{"eV": -0.68, "spin": "up", "filling": 1.0, "share_on_the_near_atoms": 0.95, "largest_shares": {"Si147": 0.57, "O206": 0.1, "O196": 0.09, "O199": 0.09}}], "included_correction_for_periodic_images_eV": 0.0}], "passivated_in_HSE06": [{"charge": "0", "net_spin_moment_mu_B": 0, "atoms": [{"atom": "N263", "bonds_angstrom": {"H265": 0.998, "H264": 1.004, "Si147": 1.677}, "bond_angles_degrees": [108.9, 114.3, 123.0], "iao_charge": -0.97}, {"atom": "H264", "bonds_angstrom": {"N263": 1.004}, "iao_charge": 0.3}, {"atom": "H265", "bonds_angstrom": {"N263": 0.998}, "iao_charge": 0.29}, {"atom": "Si147", "bonds_angstrom": {"O196": 1.63, "O199": 1.63, "O206": 1.632, "N263": 1.677}, "bond_angles_degrees": [101.8, 104.9, 106.8, 110.8, 115.1, 117.5], "iao_charge": 1.76, "iao_charge_in_the_clean_stack": 1.58}], "new_bonds_angstrom": {"Si147–N263": 1.68, "N263–H264": 1.0, "N263–H265": 1.0}, "largest_move_of_a_host_atom_angstrom": {"within 5 Å": 0.42, "beyond": 0.1}, "localised_orbitals": [{"eV": -2.47, "spin": "both", "filling": 1.0, "share_on_the_near_atoms": 0.34, "largest_shares": {"N263": 0.21}}], "included_correction_for_periodic_images_eV": 0.0, "near_atoms_angstrom": {"N263": [0.19, 0.1, 0.12], "H264": [0.84, -0.47, -0.38], "H265": [0.09, -0.27, 1.05], "Si147": [-1.11, 0.65, -0.79], "O199": [-0.47, 0.68, -2.29], "O196": [-2.37, -0.38, -0.89], "O206": [-1.57, 2.07, -0.14], "O211": [0.64, -2.72, 0.56], "O190": [1.77, -0.42, 2.24], "O248": [2.2, 0.84, -1.86], "O249": [-0.52, 0.55, 3.02], "Si176": [0.91, 1.42, -2.66], "O227": [0.72, -2.33, -2.11], "O238": [-1.01, -1.96, 2.46], "Si161": [1.08, 0.76, 3.09], "Si183": [-0.79, -3.01, 1.27], "Si159": [-2.72, -1.96, -1.0], "Si182": [1.24, -3.22, -0.85], "O200": [0.71, 2.9, -1.99], "O208": [3.57, 0.28, 0.27], "Si179": [-1.6, -0.65, 3.17], "Si156": [-1.12, 3.35, 0.76], "Si168": [3.25, 1.46, -0.78]}}], "hydrogen's_vibrations_in_r²SCAN": {"charge": "0", "stretches_with_only_that_bond's_atoms_moving_per_cm": [{"bond": "N263–H265", "length_angstrom": 0.999, "with_H": {"harmonic": 3706, "anharmonic_fundamental": 3567}, "with_D": {"harmonic": 2708, "anharmonic_fundamental": 2633}}]}, "higher_forms_with_the_passivant": {"charge 0": {"r²SCAN": [{"eV_higher": 0.1, "net_spin_moment_mu_B": 0, "new_bonds_angstrom": {"Si147–N263": 1.68, "N263–H264": 1.0, "N263–H265": 1.01}}]}}, "run_times": ["r²SCAN relaxation in our DFT code, 5 runs (261 to 262 atoms): 54 to 347 s each on 16 vCPUs (AMD EPYC).", "search of the defect's forms with the learned potential PET-MAD, 3 runs (261 to 264 atoms): 213 to 411 s each on 16 vCPUs (AMD EPYC, Intel Xeon).", "r²SCAN single point with a search for lower states in our DFT code, 4 runs (261 to 262 atoms): 105 to 1,019 s each on 16 vCPUs (AMD EPYC).", "r²SCAN rough single points on the proposed forms in our DFT code, 5 runs (261 to 264 atoms): 107 to 310 s each on 16 vCPUs (AMD EPYC, AMD EPYC 9755, Intel Xeon).", "HSE06 relaxation in our DFT code, 4 runs (261 to 262 atoms): 18 to 27 s each on one H200.", "HSE06 single point with a search for lower states in our DFT code, 4 runs (261 to 262 atoms): 33 to 48 s each on one H200.", "HISS single point with a search for lower states in our DFT code, 4 runs (261 to 262 atoms): 49 to 62 s each on one H200.", "TASK single point with a search for lower states in our DFT code, 4 runs (261 to 262 atoms): 126 to 253 s each on 16 vCPUs (AMD EPYC).", "r²SCAN relaxation in our DFT code, 8 runs (264 atoms): 11 to 20 s each on one H100.", "relaxations with a learned potential, and not DFT, 2 runs (264 atoms): 4 to 15 s each on one shared H100.", "r²SCAN single point with a search for lower states in our DFT code (264 atoms): 11 s on one H100.", "HSE06 relaxation in our DFT code (264 atoms): 23 s on one H100.", "HSE06 single point with a search for lower states in our DFT code (264 atoms): 44 s on one H100.", "HISS single point with a search for lower states in our DFT code (264 atoms): 50 s on one H100.", "r²SCAN displacements of hydrogen in our DFT code (264 atoms): 761 s on 16 vCPUs (Intel Xeon Platinum 8259CL)."]}